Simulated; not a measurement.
{"fragment": "Rh(CH2CHCHCH2)Cp", "formula": "RhC9H11", "covered_by": "H*, 20 in the cell, or 11.2 a nm²", "abbreviations": {"Cp": "cyclopentadienyl, C5H5"}, "face": "Rh(211)", "about": "Part of a network of reactions for the thermal atomic layer deposition of Rh on itself. The slab was cut from the crystal at rev-vdW-DF2's lattice (a = 3.811 Å), and is 8.4 Å thick, with its lowest 50% of atoms held. It has (111) terraces three atoms wide, between (100) steps. In rev-vdW-DF2's tests of this slab with Cl, CO and an adatom, a finer k-mesh than the energies' moved an energy of adsorption by up to 0.02 eV (1.3%), a wider cell (where the site was the same) by 0.006 eV (0.4%), and more held layers by 0.03 eV (1.7%), where the percentages are of those energies' mean size. The clean slab has no moment in rev-vdW-DF2, but r²SCAN+rVV10 has a magnetic state that is 2 meV an atom lower, which isn't used.", "method": "Plane-wave PAW DFT in our DFT code. rev-vdW-DF2 made the structures and vibrations, from starts that learned potentials proposed, and r²SCAN+rVV10, optB88-vdW and RPBE are single points on those structures. optB88-vdW is close kin to rev-vdW-DF2, so their agreement shows little. RPBE has no dispersion, so it binds large fragments too weakly, to the slab and to each other. A star marks what is adsorbed. Energies are electronic, with no zero-point energy unless they say so. PET-MAD ran with D3 dispersion. The slab is Rh120, with its lowest 60 atoms held, in a cell of 1.78 nm² by 25 Å, with a dipole correction. Its k-mesh is 2×2 shifted for structures and 2×2 shifted for energies, which are extrapolated from a Gaussian smearing of 0.2 eV. Each energy had a search for lower electronic states. rev-vdW-DF2's also tested for a magnet, and the other methods have spin only where it found one. In a bond or a structure the slab's atoms are marked (s) and the layer's (l), and z is from the slab's highest atom under the layer alone. Atoms count as bonded within 1.22 times the sum of their covalent radii plus 0.1 Å, and hollows of different stacking aren't told apart. Wavenumbers are with the slab held still, so by the reduced mass the stretch of a bond to one of its atoms is too low, by up to about half where that atom is much the lighter. The layer is held still too, so the stretch of a heavy atom's bond to one of its light atoms can be several times too low. The layer's copies are spectators, and whatever the equation names is added to them. Every structure has that same count, which stay whole on the slab but are arranged anew, and its energy is taken against the layer alone, as its own search arranged it, which needn't be the lowest way. What is added can squeeze the spectators into the rest of a small cell, which can cost more than on a wide face at this coverage. Only a metal atom that is added, bare or in a complex, may bond to spectators, and not if one of its ligands is their like. Any other bond to one counts as another species, and so as another step. Whether such a layer would form, or last at a process's temperature, isn't tested here.", "the_layer_alone_in_rev-vdW-DF2": {"copies_by_their_bonds": {"H to 2 Rh": 10, "H to 3 Rh": 10}}, "known_errors": ["Against 9 binding energies of H, O and small molecules on Ru, Rh and Ir, derived from measurements, the mean absolute error was 0.33 eV (29% of the mean size) in rev-vdW-DF2, 0.49 (43%) in r²SCAN+rVV10, 0.33 (29%) in optB88-vdW and 0.29 (25%) in RPBE. In rev-vdW-DF2, all of them were too strong. RPBE's error is mostly that of NH₃ and two alkanes, which it binds too weakly or not at all. In rev-vdW-DF2, 7 differences between them of over 0.2 eV (0.61 on average) were 25% off, and 100% had the right sign. So rev-vdW-DF2 missed our pass mark (0.2 eV and 25%, with differences under 50% off and 85% right in sign). Trends between faces are barely tested. No measured case had a halogen, a precursor or a large ligand, or was on Mo or a compound.", "In all 26 whole reactions that were checked against tabulated enthalpies (of metal halides, carbonyls and RuO₄), all four methods put the way from the gaseous precursor to the film too far uphill, by a mean 1.6 to 1.9 eV a molecule (47% to 57% of the mean size). Their spread doesn't show this error, and how it's shared among the steps is unknown.", "That check is of clean faces. Among spectators only two values were checked, water's binding among O on Ru and CO's barrier to burning among O on Rh (with 0.44 of a layer, against the measured 0.5), and the mean absolute error was 0.18 eV (20% of the mean size) in rev-vdW-DF2, 0.33 (37%) in r²SCAN+rVV10, 0.18 (21%) in optB88-vdW and 0.27 (30%) in RPBE. These are too few for a pass.", "A lower arrangement may exist. A fragment that is no step's reactant has seldom had such a start.", "Of 161 random states and tops on covered faces, a search twice as long from another seed found one lower by over 0.1 eV for 29 (18%), by 1.12 eV at most, and only a higher one for 25. It found one for 1 of the 2 that had none.", "In 14 random cases with no spin in the narrower cells, VASP's r²SCAN+rVV10 gave the saddles' heights over their two ends within 0.008 eV of this program's on average (1.0% of their mean size), and 0.04 eV at worst."], "search": "The learned potential PET-MAD relaxed 56 starts, and then 32 changes to the lowest. The starts brought the free molecule down onto the layer or into a hole in it, or took its poses from the clean face, so a lower form may lie behind a barrier. Another learned potential relaxed the lowest again. DFT relaxed 4 of the proposed structures.", "reaction": "Rh(CH2CHCHCH2)Cp(g) → Rh(CH2CHCHCH2)(Cp)*", "its_energy_eV": {"covered": {"rev-vdW-DF2": -2.84, "r²SCAN+rVV10": -3.46, "optB88-vdW": -2.67, "RPBE": -0.04, "range": "3.42 eV, 152% of their mean size (0.79 eV without RPBE)", "signs": "agree"}, "clean": {"rev-vdW-DF2": -3.84, "r²SCAN+rVV10": -4.38, "optB88-vdW": -3.79, "RPBE": -1.25}}, "rise_from_the_clean_face_eV": {"rev-vdW-DF2": 1.0, "r²SCAN+rVV10": 0.92, "optB88-vdW": 1.12, "RPBE": 1.21, "range": "0.29 eV, 27% of their mean size (0.20 eV without RPBE)", "signs": "agree"}, "entrance": "PET-MAD pressed the molecule through the layer onto the slab and lifted it off in several ways, and DFT relaxed only the highest point of the lowest one or two, with the height of its centre held and springs that keep its bonds from stretching far, which can raise it. A point whose layer then moved by over 0.8 Å is passed over, so the easiest way in may be lower. It lay 3.1 Å from the slab, and at -0.55 eV against the free molecule in rev-vdW-DF2. So no clear barrier over the gas was seen, but the potential may hide one further in.", "in_rev-vdW-DF2": {"bonded": "Rh to 5 Rh; C to 1 Rh (×5)", "bonded_on_the_clean_face": "Rh to 5 Rh; C to 2 Rh; C to 1 Rh (×4)", "bonds_to_the_slab_Å": {"Rh1–Rh(s)": [2.64, 2.65, 2.7, 2.7, 2.72], "C2–Rh(s)": [2.16], "C5–Rh(s)": [2.28], "C7–Rh(s)": [2.12], "C12–Rh(s)": [2.16], "C14–Rh(s)": [2.17]}, "own_bonds_Å": {"C2–C5": 1.42, "C5–C7": 1.48, "Rh1–C9": 2.18, "C7–C9": 1.49, "C12–C14": 1.45, "Rh1–C16": 2.37, "C14–C16": 1.48, "Rh1–C18": 2.13, "C16–C18": 1.42, "Rh1–C20": 2.3, "C12–C20": 1.46, "C18–C20": 1.44}, "bader_charge_e": -0.02, "bader_charges_e": {"Rh1": 0.26, "C2": -0.13, "C5": -0.07, "C7": -0.07, "C9": -0.1, "C12": -0.07, "C14": -0.13, "C16": -0.06, "C18": -0.07, "C20": -0.08}, "work_function_eV": {"the_layer_alone": 5.7, "with_it": 4.63}, "wavenumbers_cm-1": "81 97 99 111 124 148 154 180 200 229 269 291 336 367 390 424 478 549 555 581 631 710 746 763 792 806 820 832 859 868 891 938 948 952 965 967 997 1030 1038 1061 1090 1151 1186 1197 1266 1296 1329 1340 1354 1375 1399 1426 2768 2796 2923 2979 3006 3035 3080 3102 3114 3120 3131", "to_the_nearest_spectators_Å": ["H15–H(l) 2.29", "H4–H(l) 2.34", "H17–H(l) 2.36"], "structure_Å": "Rh1 0.00 0.00 0.86; C2 3.30 3.67 1.99; H3 3.91 4.26 2.68; H4 3.57 2.59 2.02; C5 1.95 4.01 1.73; H6 1.59 4.98 2.10; C7 0.89 3.07 1.31; H8 -0.09 3.55 1.28; C9 0.82 1.71 1.93; H10 0.11 1.75 2.77; H11 1.80 1.36 2.28; C12 -1.91 -1.72 2.25; H13 -2.92 -1.98 2.59; C14 -0.91 -2.67 1.81; H15 -1.01 -3.76 2.01; C16 0.39 -2.02 2.04; H17 1.35 -2.51 1.87; C18 0.20 -0.85 2.81; H19 0.95 -0.34 3.41; C20 -1.21 -0.55 2.75; H21 -1.70 0.28 3.26; Rh(s) -0.30 1.28 -1.43; Rh(s) 0.24 -1.35 -1.49; Rh(s) 2.08 0.39 -0.71; Rh(s) -2.41 0.88 0.02; Rh(s) -1.88 -1.77 0.09; Rh(s) 3.38 4.73 0.10; Rh(s) 1.52 3.02 -0.71; H(l) -0.39 -5.66 0.89; H(l) 4.80 0.90 0.97; H(l) 1.84 -3.81 -0.04"}, "notes": ["Rh(CH2CHCHCH2)(Cp)* is bound differently on the clean face (Rh to 5 Rh; C to 2 Rh; C to 1 Rh (×4)), so the two faces' values are of unlike states."], "run_times": ["a search for a fragment's layers with the learned potential PET-MAD (162 atoms): 3,652 s on 16 vCPUs (AMD EPYC).", "anneals by molecular dynamics, and relaxations with a learned potential, and not DFT (140 atoms): 106 s on one shared H100.", "relaxations with a learned potential, and not DFT, 2 runs (140 to 161 atoms): 1 to 3 s each on one shared H100.", "rev-vdW-DF2 relaxation of a slab in our DFT code, 8 runs (140 to 161 atoms): 114 to 897 s each on 16 vCPUs (AMD EPYC, Intel Xeon).", "rev-vdW-DF2 single point on a slab in our DFT code, with a search for lower electronic states, 8 runs (140 to 161 atoms): 67 to 1,032 s each on 16 vCPUs (AMD EPYC, Intel Xeon).", "a search for a fragment's poses with the learned potential PET-MAD (141 atoms): 1,648 s on 16 vCPUs (AMD EPYC).", "a search for a fragment's poses among spectators with the learned potential PET-MAD (161 atoms): 1,698 s on 16 vCPUs (AMD EPYC).", "r²SCAN+rVV10 single point on a slab in our DFT code, with a search for lower electronic states, 4 runs (140 to 161 atoms): 243 to 822 s each on 16 vCPUs (AMD EPYC, Intel Xeon).", "optB88-vdW single point on a slab in our DFT code, with a search for lower electronic states, 4 runs (140 to 161 atoms): 79 to 277 s each on 16 vCPUs (AMD EPYC, Intel Xeon).", "RPBE single point on a slab in our DFT code, with a search for lower electronic states, 4 runs (140 to 161 atoms): 104 to 211 s each on 16 vCPUs (AMD EPYC, Intel Xeon).", "rev-vdW-DF2 force constants of an adsorbate by finite differences in our DFT code, 4 runs (161 atoms): 1,513 to 2,513 s each on 16 vCPUs (AMD EPYC).", "rev-vdW-DF2 relaxation with a molecule's height held in our DFT code, with the learned potential PET-MAD choosing the steps, 2 runs (161 atoms): 450 to 1,643 s each on 16 vCPUs (AMD EPYC)."]}